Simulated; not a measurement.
{"formula": "AmMoO5", "space_group": "P2_1/c", "property": "magnetic ground state among collinear orders", "method": {"name": "r²SCAN", "program": "dft", "known_error": "On compounds of Ce, Yb and the actinides in our tests, it told rightly whether a magnet has a net moment or is an antiferromagnet in 29 of 41, and gave moments to 30 of 43 that have no magnetic order."}, "notes": ["The moments are spins alone, and a site's is that within a sphere whose radius is about 0.4 of its atom's shortest bond.", "A label such as O1 counts that element's sites, in the structure's order.", "The values with spin–orbit coupling rest on a further run, with no atom moved and the spins started along c. All the others leave it out.", "Rough estimates, from structures that learned potentials relaxed, put some other structures of this formula higher, and DFT didn't calculate them.", "Nearly all the compounds of Am from which the hull is built are copies of like elements' compounds, so a missing competing phase is likelier than usual.", "A partly filled 5f shell has several states in r²SCAN, and a calculation can end in one that is up to 0.1 eV per atom above the lowest, with another gap and another ranking of the magnetic orders. In our tests against measurement, r²SCAN bound trivalent americium too weakly, by about 0.8 eV for each Am atom, and tetravalent by 0.4. So it can make americium divalent where it really isn't.", "The moments on americium are the spins alone, without the orbital moment, which opposes the spin and is usually as large or larger. The real moments on americium, and their order, may be quite different, or they may vanish.", "r²SCAN puts the filled 5f levels of americium too high and the empty ones too low, so the real gap may be much wider than r²SCAN's, as it was by 1.5 to 2 eV in our tests of three dioxides.", "The ground state's two gaps alone don't show whether spin–orbit coupling has inverted the bands.", "With spin–orbit coupling a gap in r²SCAN is usually too narrow, unless the bands are inverted, so it needn't be nearer the real one than the gap without."], "caution": "Some of these results are doubtful; see the notes after them.", "values": {"magnetic_order": "ferromagnetic", "kind_of_order_is_decided_in_this_method": true, "net_moment_μB_per_formula_unit": 5.0, "magnetisation_T": 0.59, "site_moments_μB": {"Am": 4.58, "O1": -0.23, "O2": -0.03}, "with_spin_orbit": {"sizes_of_spin_moments_μB": {"Am": 4.37, "O": {"from": 0.01, "to": 0.19}}, "net_spin_moment_μB_per_formula_unit": 4.84}, "without_it_on_the_same_k_points": {"sizes_of_spin_moments_μB": {"Am": 4.58, "O": {"from": 0.01, "to": 0.23}}, "net_spin_moment_μB_per_formula_unit": 5.0}, "list_of_orders": [{"order": "parallel spins", "energy_meV_per_magnetic_atom": 0}, {"order": "spins opposed in none of the Am–Am pairs at 3.51 Å, none at 4.04 Å, none at 4.07 Å and all at 5.81 Å", "energy_meV_per_magnetic_atom": 1.8}, {"order": "spins opposed in none of the Am–Am pairs at 3.51 Å, all at 4.04 Å, none at 4.07 Å and none at 5.81 Å", "energy_meV_per_magnetic_atom": 2.4}, {"order": "spins opposed in none of the Am–Am pairs at 3.51 Å, none at 4.04 Å, all at 4.07 Å and half at 5.81 Å", "energy_meV_per_magnetic_atom": 3.1}, {"order": "spins opposed in all of the Am–Am pairs at 3.51 Å, none at 4.04 Å, all at 4.07 Å and none at 5.81 Å", "energy_meV_per_magnetic_atom": 58}]}, "structure": {"cell": {"a": 5.235, "b": 12.481, "c": 6.576, "beta": 112.29}, "sites": [["Am", "4e", 0.1235, 0.0581, 0.3121], ["Mo", "4e", 0.4046, 0.1407, 0.8609], ["O", "4e", 0.0022, 0.5932, 0.928], ["O", "4e", 0.2106, 0.06, 0.9839], ["O", "4e", 0.2812, 0.6548, 0.417], ["O", "4e", 0.2905, 0.2267, 0.2902], ["O", "4e", 0.4889, 0.5737, 0.8396]], "relaxed_in": "r²SCAN", "starting_structure": "a guess, made by putting other elements into another crystal's structure, with its cell estimated from like compounds, by learned potentials and a fit to DFT's volumes"}, "ground_state": {"method": "r²SCAN", "program": "dft", "energy_above_hull_meV_per_atom": 43}, "notes_on_the_results": {"notes": ["By their coarse meshes of k-points, the list's energies can be several meV off.", "This is the lowest state found from 20 collinear starts. The list's distances and energies, per Am, are from rougher runs with fewer k-points, on the structure relaxed from parallel spins. With the full k-points, and relaxed only where that promised a gain, the best other state lies 1.8 meV per Am higher. The list leaves out further states, from +3.9 up."]}}